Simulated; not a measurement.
{"formula": "BiSbO4", "space_group": "P2_1/c", "property": "orbital make-up of the electronic states", "method": {"name": "r²SCAN, with Löwdin's projections of the states", "program": "our DFT code", "known_error": "In our tests on 61 crystals, our DFT code and VASP agreed within 0.05 eV on a centre and 1 point on a share nine times in ten, but another choice of orbitals often changes a share by 10 to 60% of itself, and typically moves a centre by 0.1 eV, or by 0.3 for an early metal's d and 0.7 for a metal's p."}, "notes": ["Our DFT code projects the states on free atoms' orbitals, made orthogonal by Löwdin's method, and our own script averages over energy, so counts and shares are approximate.", "A shell's centre is the mean energy of the middle 80% of its filled states, over all its element's atoms, and its marks are the means around their 10% and 90% points. Its count includes its share of the bonds, so a formally empty shell has one too.", "What a shell has below the lowest energy that is counted, as in the 2s bands of N, O and F, is left out, so its count can be short.", "Energies are from the valence-band top, and states are counted down to −12 eV, or −17 for Bi 6s and Sb 5s. A shell may have gaps between its marks, so its centre is a mean and needn't be a level. Weight in a distant band can pull a mark far out, and the centre too.", "The shares of the highest filled and the lowest empty state are means over any states that are degenerate with them. Those within 0.3 eV can differ, since a flatter band nearby can outweigh that state.", "The rest of the states lies in shells that aren't named, such as most elements' outer s, or in no orbital, as between the atoms.", "These states are calculated without spin–orbit coupling, which would split Bi 6p and Sb 5p.", "The remaining notes are on the crystal's structure and ground state.", "With spin–orbit coupling a gap in r²SCAN is usually too narrow, so it needn't be nearer the real one than the gap without."], "caution": "The crystal's structure or ground state is in some doubt; see the notes after the results.", "values": {"filled_shells": {"Bi 6s": {"electrons_per_atom": 1.8, "centre_eV": -8.24, "lower_mark_eV": -10.4, "upper_mark_eV": -0.6}, "Bi 6p": {"electrons_per_atom": 1.2, "centre_eV": -4.29, "lower_mark_eV": -6.1, "upper_mark_eV": -2.6}, "Sb 5s": {"electrons_per_atom": 0.7, "centre_eV": -8.74, "lower_mark_eV": -10.3, "upper_mark_eV": -5.5}, "Sb 5p": {"electrons_per_atom": 1.1, "centre_eV": -5.33, "lower_mark_eV": -7.2, "upper_mark_eV": -3.3}, "O 2p": {"electrons_per_atom": 5.0, "centre_eV": -3.1, "lower_mark_eV": -6.8, "upper_mark_eV": -1.2}}, "shares_within_0.3_eV_of_the_valence_band_top_percent": {"O 2p": 74, "Bi 6s": 21, "Bi 6p": 1, "the rest": 3}, "shares_within_0.3_eV_of_the_conduction_band_bottom_percent": {"Sb 5s": 35, "O 2p": 33, "Bi 6p": 14, "Bi 6s": 1, "Sb 5p": 1, "the rest": 16}, "shares_of_the_highest_filled_state_percent": {"O 2p": 75, "Bi 6s": 23, "the rest": 2}, "shares_of_the_lowest_empty_state_percent": {"Sb 5s": 36, "O 2p": 31, "Bi 6p": 16, "the rest": 18}}, "structure": {"cell": {"a": 5.947, "b": 5.053, "c": 5.757, "beta": 107.1}, "sites": [["Bi", "2a", 0, 0, 0], ["Sb", "2d", 0.5, 0, 0.5], ["O", "4e", 0.1843, 0.1424, 0.3966], ["O", "4e", 0.3788, 0.7223, 0.6926]], "relaxed_in": "r²SCAN", "starting_structure": "a calculated one from the Alexandria database"}, "ground_state": {"method": "r²SCAN", "program": "our DFT code", "energy_above_hull_meV_per_atom": 89, "magnetic_order": "none"}, "notes_on_the_results": {"notes": ["The remaining notes are on the crystal's structure and ground state.", "The crystal lies 89 meV per atom above another structure of this formula, a measured one (COD 1558107) in space group C2/c.", "Without spin–orbit coupling, a wide gap in r²SCAN of an oxide of Bi is typically within about 10% of the measured edge of absorption."]}, "run_times": {"this_property": ["Our DFT code, r²SCAN single point with density of states (12 atoms, 5×5×5 k-mesh, 1,100-point k-mesh for the density of states): 13 s on 16 vCPUs (AMD EPYC)."]}}